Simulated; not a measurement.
{"formula": "CaYZnAl", "space_group": "P4mm", "property": "orbital make-up of the electronic states", "method": {"name": "r²SCAN, with Löwdin's projections of the states", "program": "our DFT code", "known_error": "In our tests on 61 crystals, our DFT code and VASP agreed within 0.05 eV on a centre and 1 point on a share nine times in ten, but another choice of orbitals often changes a share by 10 to 60% of itself, and typically moves a centre by 0.1 eV, or by 0.3 for an early metal's d and 0.7 for a metal's p."}, "notes": ["Our DFT code projects the states on free atoms' orbitals, made orthogonal by Löwdin's method, and our own script averages over energy, so counts and shares are approximate.", "A shell's centre is the mean energy of the middle 80% of its filled states, over all its element's atoms, and its marks are the means around their 10% and 90% points. Its count includes its share of the bonds, so a formally empty shell has one too.", "In our tests against measurement (in arXiv:1505.05245 and arXiv:2007.11150), r²SCAN put the d states of Zn and Cd 1.6 to 3.2 eV too high.", "Energies are from the Fermi level, and states are counted down to −17 eV. A shell may have gaps between its marks, so its centre is a mean and needn't be a level. Weight in a distant band can pull a mark far out, and the centre too.", "Densities of states are of both spins, and are converged to about 5%, except beside narrow peaks and in dips. Those at the Fermi level are averaged over about 0.1 eV, so beside a steep edge they take in its tail.", "The rest of the states lies in shells that aren't named, such as most elements' outer s, or in no orbital, as between the atoms. Most metals' empty p shells aren't projected on, so their neighbours' counts and shares take in part of that weight.", "The empty d shell of Ca is projected on for the shares, and not for the counts.", "The d shells of Ca and Y are wide enough to take in part of the neighbours' states, so their weight in the filled states and at the Fermi level can be too high."], "caution": "The crystal's structure or ground state is in some doubt; see the notes after the results.", "structure": {"cell": {"a": 3.602, "c": 7.41}, "sites": [["Ca", "1a", 0, 0, 0], ["Y", "1a", 0, 0, 0.4838], ["Zn", "1b", 0.5, 0.5, 0.2555], ["Al", "1b", 0.5, 0.5, 0.7302]], "relaxed_in": "r²SCAN", "starting_structure": "a calculated one from the Alexandria database"}, "values": {"filled_shells": {"Y 4d": {"electrons_per_atom": 2.4, "centre_eV": -1.82, "lower_mark_eV": -4.6, "upper_mark_eV": -0.3}, "Zn 3d": {"electrons_per_atom": 10.0, "centre_eV": -7.21, "lower_mark_eV": -7.3, "upper_mark_eV": -7.1}, "Al 3p": {"electrons_per_atom": 2.7, "centre_eV": -1.66, "lower_mark_eV": -4.3, "upper_mark_eV": -0.4}}, "states_at_the_fermi_level_per_eV_per_atom": 0.46, "mean_states_per_eV_per_atom_in_ranges_from_the_fermi_level": {"−1.5 to 0 eV": 0.66, "−0.3 to 0 eV": 0.55, "0 to 0.3 eV": 0.5, "0 to 1.5 eV": 0.51}, "shares_at_the_fermi_level_percent": {"Y 4d": 43, "Ca 3d": 19, "Al 3p": 19, "the rest": 18}, "states_at_the_fermi_level_per_eV_per_atom_of_its_element": {"Ca 3d": 0.35, "Y 4d": 0.79, "Zn 3d": 0.009, "Al 3p": 0.35}}, "ground_state": {"method": "r²SCAN", "program": "our DFT code", "energy_above_hull_meV_per_atom": 64, "magnetic_order": "ferromagnetic", "kind_of_order_is_decided_in_this_method": false}, "notes_on_the_results": {"notes": ["Within 1.5 eV of the Fermi level the density of states, per eV and atom and averaged over about 0.1 eV, is highest (0.87) at the upper end of that range. Within 1.5 eV of the Fermi level it is lowest (0.25) at +1.00 eV.", "The remaining notes are on the crystal's structure and ground state.", "The magnetic order is undecided, since the lowest states are too close to rank with confidence. DFT often gives a metal weak moments that the real one lacks, so this one's may not be real."]}, "run_times": {"this_property": ["Our DFT code, r²SCAN single point with density of states, 2 runs (4 atoms, 500 k-points, 2,916-point k-mesh for the density of states, spin-polarised): 1.8 to 1.9 min each on 4 vCPUs (Intel Xeon).", "Of these, the runs added for the analysis of the shells (methods run: r²SCAN) used 7.3 vCPU-minutes.", "Of these, the runs added for the analysis of the Fermi level (methods run: r²SCAN) used 7.5 vCPU-minutes.", "A calculation may also rest on runs that weren't added for it."]}}